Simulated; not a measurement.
{"formula": "ZrTiF6", "space_group": "R-3m", "property": "a calculation that gave no result", "of": {"calculation": "spin-polarised G₀W₀", "settings": {"start": "r²SCAN"}}, "method": {"name": "spin-polarised G₀W₀, for the crystal as relaxed in r²SCAN+U (U = 1.4 eV on Ti)", "program": "VASP 6.6.1"}, "notes": ["The remaining notes are on the crystal's structure and ground state.", "In our tests on five chlorides and bromides, the gap in r²SCAN with a U was up to 1.5 eV too narrow. We have tested no fluoride, whose gap may be several eV too narrow.", "r²SCAN+U can choose the wrong magnetic order, or give one to a crystal that really has none.", "With a U, an order of the d orbitals can distort a crystal far more than it really does."], "structure": {"cell": {"a": 5.866, "c": 14.2}, "sites": [["Zr", "3a", 0, 0, 0], ["Ti", "3b", 0, 0, 0.5], ["F", "18h", 0.1622, 0.8378, 0.082]], "relaxed_in": "r²SCAN+U (U = 1.4 eV on Ti)", "starting_structure": "a measured one from the Crystallography Open Database"}, "ground_state": {"method": "r²SCAN+U", "program": "our DFT code", "energy_above_hull_meV_per_atom": 34, "magnetic_order": "antiferromagnetic"}, "notes_on_the_results": {"notes": ["In so large a cell the basis's effect is found with parallel spins, and with those r²SCAN+U left no gap.", "The remaining notes are on the crystal's structure and ground state.", "The crystal's structure is within 0.1 Å of space group Fm-3m.", "The crystal's relaxation began in space group Fm-3m with 8 atoms in the primitive cell, and didn't keep that symmetry."]}, "run_times": {"this_calculation": ["VASP, G₀W₀@r²SCAN quasiparticle energies with ground states in r²SCAN+U and r²SCAN, 3 runs (100 eV screening cutoff, spin-polarised): from 2.1 min (8 atoms, 4 k-points, 352 bands) to 35 min (16 atoms, 2×2×2 k-mesh, 704 bands) on 16 vCPUs (AMD EPYC), summing to 46 min.", "VASP, ground state for G₀W₀, unfinished, 2 runs (8 atoms, 4 k-points): 4.3 to 5.8 min each on 32 vCPUs (AMD EPYC).", "VASP, G₀W₀@r²SCAN+U quasiparticle energies with their ground state (8 atoms, 4 k-points, 352 bands, 100 eV screening cutoff, spin-polarised): 2.3 min on 16 vCPUs (AMD EPYC).", "VASP, G₀W₀@r²SCAN+U quasiparticle energies with their ground state (8 atoms, 4 k-points, 1,376 bands, 260 eV screening cutoff, spin-polarised): 8.3 min on 32 vCPUs (AMD EPYC).", "Together these used 23 vCPU-hours."]}}